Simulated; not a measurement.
{"formula": "La3Mg3PdAu2", "space_group": "P-62m", "property": "electric field gradients and quadrupole couplings", "method": {"name": "r²SCAN", "program": "dft", "known_error": "These runs use's own PAW data, which differ from the ground state's."}, "notes": ["The gradients are for atoms at rest. Vzz is the tensor's principal value of largest size. A coupling is the size of eQVzz/h, for the isotope's tabulated quadrupole moment Q (Stone, IAEA, INDC(NDS)-0833, 2021).", "Spin–orbit coupling is left out, which can move the gradients at and beside Au. In our tests it moved some heavy elements' by next to nothing, and Bi's in Bi₂Se₃ by over half."], "caution": "Some of these results are doubtful; see the notes after them.", "structure": {"cell": {"a": 7.896, "c": 4.174}, "sites": [["La", "3f", 0.4153, 0, 0], ["Mg", "3g", 0.7698, 0, 0.5], ["Pd", "1a", 0, 0, 0], ["Au", "2d", "1/3", "2/3", 0.5]], "relaxed_in": "r²SCAN", "starting_structure": "a calculated one from the Open Quantum Materials Database"}, "values": {"sites": {"La": {"Vzz_1e21_V_per_m2": -1.71, "asymmetry": 0.71, "isotope": "139La", "quadrupole_coupling_size_MHz": 8.52, "highest_NQR_line_MHz": 1.73}, "Mg": {"Vzz_1e21_V_per_m2": 0.51, "asymmetry": 0.63, "isotope": "25Mg", "quadrupole_coupling_size_MHz": 2.44, "highest_NQR_line_MHz": 0.685}, "Pd": {"Vzz_1e21_V_per_m2": null}, "Au": {"Vzz_1e21_V_per_m2": 30.4, "asymmetry": 0.0, "Vzz_axis": "along c", "isotope": "197Au", "quadrupole_coupling_size_MHz": 403, "highest_NQR_line_MHz": 201}}}, "ground_state": {"method": "r²SCAN", "program": "dft", "energy_above_hull_meV_per_atom": 6, "magnetic_order": "none"}, "notes_on_the_results": {"notes": ["In 10²¹ V/m², Vzz comes out as +0.37 (asymmetry 0.00) at Pd. That isn't given as a value, since it changes much with the k-points.", "By Löwdin's projections in the DFT code, Au's d orbitals hold 9.59 electrons, and dxy + dx²−y² − (dxz + dyz)/2 − dz² is +0.02, with z along the axis of Vzz. These counts move charge from anions to cations, so they compare only between sites with like neighbours, and to about 0.03 electron. A positive imbalance makes Vzz more positive, but uneven p orbitals, which aren't counted, often outweigh it.", "The gradient at Au is less sure than the known error says. Those of linear gold(I) were 11 to 38% too small, and those of square-planar gold(III) up to 1.9 mm/s off, most of all where the measured one is near zero.", "At La and Mg, a coarser mesh of k-points may change the gradient by up to a quarter, or by 0.04 × 10²¹ V/m² where it is small."]}, "run_times": {"this_property": ["r²SCAN single point with electric field gradients (9 atoms, 2,420 k-points): 2.6 min on 4 vCPUs (Intel Xeon).", "r²SCAN single point with electric field gradients on a coarser k-mesh as a check (9 atoms, 960 k-points): 75 s on 4 vCPUs (Intel Xeon).", "r²SCAN single point (9 atoms, 588 k-points): 56 s on 4 vCPUs (AMD EPYC).", "Together these used 19 vCPU-minutes."]}}